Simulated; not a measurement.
{"formula": "SiSe2", "space_group": "P2_1/c", "property": "point defect", "of": {"defect": "Si vacancy", "site": ["Si", "4e", 0.3649, 0.1951, 0.3578]}, "method": {"name": "HSE06 supercell at one k-point, with the atoms held where r²SCAN+rVV10 left them after a search in PBEsol, and corrected for its size", "program": "VASP 6.6.1, with our DFT code for the band gap and the permittivities, and pydefect 0.10.1 for the correction", "known_error": "This sort of defect wasn't checked systematically, but donors' levels deeper than 0.1 eV were 0.3 eV from measured ones on average, and anion vacancies' 0.5 eV."}, "notes": ["Charges from +2 to −4 were calculated, in a supercell of 72 atoms whose images lie 9.6 Å apart. There, at one mean-value k-point, away from Γ, VASP relaxed 57 defect structures with PBEsol, and then, with r²SCAN+rVV10, the best at each charge that the defect held. A relaxation stops, often at its first step in the second functional, once it is predicted to gain under 4 meV more in the first or 8 meV in the second, and that gain is counted. One that runs out of steps may have up to 50 meV left. The size correction (after Kumagai and Oba) uses a static permittivity of 5.0 to 7.2 by axis. Of two sites it is on the one that is lowest at a charge of −4, by 0.27 eV in PBEsol. Its other charges were started only there, and on another site its levels may differ.", "VASP then ran HSE06 on six of the defect's structures and on the perfect cell, with the atoms held. Those are the states that were stable in r²SCAN or might become so, and the hybrid hasn't tested any other charge. The valence-band top is the perfect cell's highest level, moved by r²SCAN's step from its k-point to the true top, and the gap of 3.2 eV is HSE06's by our DFT code.", "At a charge of −2 or above, the vacancy's holes can bond the anions around it in many ways. So further starting structures brought those anions together, or moved one towards the empty site. The most promising new structures, if any, were also relaxed in r²SCAN+rVV10, and count where it finds them clearly lower. A still lower one isn't ruled out.", "Only the nearest neighbours are listed, so longer bonds may be left out.", "The remaining notes are on the crystal's structure and ground state.", "The gap in r²SCAN+rVV10 is typically 20 to 30% too narrow, by our tests."], "caution": "Some of these results are doubtful; see the notes after them.", "values": {"host_band_gap_eV": 3.24, "stable_charges": [2, 0, -1, -2], "further_charges_may_be_stable": true, "transition_levels": [{"charges": "+2/0", "above_valence_band_eV": 0.59, "below_conduction_band_eV": 2.65}, {"charges": "0/-1", "above_valence_band_eV": 1.89, "below_conduction_band_eV": 1.36}, {"charges": "-1/-2", "above_valence_band_eV": 1.93, "below_conduction_band_eV": 1.32}]}, "structure": {"cell": {"a": 6.302, "b": 16.984, "c": 6.173, "beta": 100.23}, "sites": [["Si", "4e", 0.1231, 0.0644, 0.1221], ["Si", "4e", 0.3649, 0.1951, 0.3578], ["Se", "4e", 0.0084, 0.0488, 0.7524], ["Se", "4e", -0.0024, 0.6809, 0.2584], ["Se", "4e", 0.4929, 0.1918, 0.7288], ["Se", "4e", 0.4856, 0.0778, 0.2434]], "relaxed_in": "r²SCAN+rVV10", "starting_structure": "a calculated one from the Materials Cloud three-dimensional crystals database, as copied in the data set Massive Atomic Diversity"}, "ground_state": {"method": "r²SCAN+rVV10", "program": "our DFT code", "energy_above_hull_meV_per_atom": 0, "magnetic_order": "none"}, "notes_on_the_results": {"notes": ["A hybrid can put a charge's structures and spins in another order than r²SCAN+rVV10 does, and tends to favour bonds between anions. So any other one that r²SCAN+rVV10 had relaxed was to be repeated too, if by r²SCAN+rVV10's differences of energy it would come within 0.2 eV of being stable in HSE06, within 0.5 eV at a charge that HSE06 hadn't yet run, or within 0.8 eV where it has more such bonds than r²SCAN+rVV10's choice. That added four runs, at a charge of +2, +1, 0 and −2, but none of them changes the stable states.", "As the Fermi level rises through the gap, the defect's charge goes from +2 to 0, then −1, then −2. (+2/0) lies 0.59 eV above the valence-band top and 2.65 eV below the conduction-band bottom. It takes more than one electron at once, but there the charge +1 lies 0.08 eV higher, so near that a negative U isn't shown. (0/−1) lies 1.89 eV above the valence-band top and 1.36 eV below the conduction-band bottom. (−1/−2) lies 1.93 eV above the valence-band top and 1.32 eV below the conduction-band bottom.", "Counting from the valence-band top, the study from r²SCAN+rVV10's energies, in the same gap, has (+2/0) at 0.52 eV; (0/−1) at 1.61 eV; (−1/−2) at 1.91 eV.", "At a charge of −2, one Se atom nearby moves 1.2 Å towards the site, and then has 1 Si at 2.28 Å and 1 Se at 2.36 Å, while one other Se atom moves 0.6 Å away from the site. At a charge of −1, with one unpaired electron and 61% of the atoms' spin on one Se, one Se atom nearby moves 1.3 Å towards the site, and then has 1 Si at 2.30 Å and 1 Se at 2.35 Å. At a charge of 0, one Se atom nearby moves 1.5 Å, and then has 1 Si at 2.29 Å and 1 Se at 2.37 Å, while one other Se atom moves 0.8 Å, and 4 atoms have between them formed 2 Se–Se bonds of 2.37 to 2.43 Å. At a charge of +2, one Se atom nearby moves 1.7 Å towards the site, and then has 2 Se at 2.40 Å and 1 Si at 2.54 Å, and 5 atoms have between them formed 3 Se–Se bonds of 2.40 Å.", "The charge −1 is stable by only 0.02 eV, which is within this method's error, so it may not be stable at all. HSE06 often makes so wide a gap too narrow, by a few tenths of an eV or, in the widest, by over 2 eV, so levels may lie further from one edge or both than is given, and one just inside the true gap may be missed."]}, "run_times": {"this_property": ["Our DFT code, r²SCAN single point, 2 runs (24 atoms): 21 s (16 k-points) and 58 s (64 k-points) on 4 vCPUs (Intel Xeon 6975P-C).", "Our DFT code, r²SCAN single point with band energies, 4 runs (24 atoms): from 17 s (30 k-points, bands at 4 k-points) to 80 s (16 k-points, bands at 30 k-points) on 4 vCPUs, summing to 3.1 min.", "Our DFT code, HSE06 single point with band energies (24 atoms, 16 k-points, bands at 2 k-points): 3.0 min on 32 vCPUs (AMD EPYC).", "Our DFT code, r²SCAN DFPT Γ-point phonons, permittivity and Born charges with their ground state (24 atoms, 30 k-points, further k-points of its own for the field's response): 8 s on one H100 GPU.", "pydefect, finite-size charge corrections, 60 runs: 2 to 4 s each on 4 vCPUs, summing to 2.6 min.", "Its runs, timed or not, include those on the perfect crystal, and the semilocal search for the defect's structures."]}}